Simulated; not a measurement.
{"formula": "Rh5Cu2GaB2", "space_group": "P4/mbm", "property": "Bader charges", "method": {"name": "r²SCAN, with Bader's analysis of the density", "program": "our DFT code", "known_error": "In our tests on over 100 crystals, our DFT code's and VASP's mean charges of an element differed by 0.01 e in the median, and by about 0.3 e at most, in perchlorates, where our DFT code's match a calculation with all the electrons."}, "notes": ["Sites are numbered by element in the order of the structure's list, and are given only where an element's atoms differ by 0.05 e or more.", "A Bader charge is not an oxidation state: in a salt it's usually smaller, and in an alloy it also counts how the atoms share the space.", "Our own script averages the atoms' charges, and gives any maximum of the density on a bond between two like atoms of a non-metal or metalloid to those atoms.", "Electrons between the atoms, as in an electride, count as an atom's unless the density has a maximum there."], "structure": {"cell": {"a": 9.241, "c": 2.84}, "sites": [["Rh", "2c", 0, 0.5, 0.5], ["Rh", "8j", 0.071, 0.2137, 0.5], ["Cu", "4g", 0.1772, 0.6772, 0], ["Ga", "2a", 0, 0, 0], ["B", "4g", 0.3722, 0.8722, 0]], "relaxed_in": "r²SCAN", "starting_structure": "a calculated one from the Alexandria database"}, "values": {"mean_charges_e": {"Rh": -0.31, "Cu": 0.37, "Ga": 0.53, "B": 0.15}, "charges_of_unlike_sites_e": {"Rh1": -0.21, "Rh2": -0.34}, "mean_basin_volumes_Å3": {"Rh": 15.0, "Cu": 11.3, "Ga": 10.8, "B": 6.4}}, "ground_state": {"method": "r²SCAN", "program": "our DFT code", "energy_above_hull_meV_per_atom": 48, "magnetic_order": "none"}, "run_times": {"this_property": ["Our DFT code, r²SCAN single point with Bader charges (20 atoms, 352 k-points): 27 s on 16 vCPUs (Intel Xeon)."]}}